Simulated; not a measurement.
{"formula": "CrOCl", "space_group": "Pmmn", "property": "relaxed structure and ground state", "method": {"name": "BLYP", "program": "dft", "in_general": "The crystal is relaxed with density functional theory in a plane-wave PAW code, using BLYP, a GGA functional, with spin. DFT starts from a learned potential's guess (PET-MAD or PET-OMat) where that lies near the starting structure, and from the starting structure too where the guess goes far. A few collinear magnetic orders are tried wherever a moment survives, and the relaxation keeps the starting symmetry unless such an order lowers it. All this is at 0 K, for perfectly ordered crystals, without zero-point energy, spin–orbit coupling, a Hubbard U or long-range dispersion forces."}, "caution": "Some of these results are doubtful; see the notes after them.", "values": {"volume_Å3_per_atom": 29.03, "density_g_per_cm3": 1.97, "formation_energy_eV_per_atom": -1.709, "band_gap_eV": 1.04, "least_direct_gap_eV": 1.04, "magnetic_order": "antiferromagnetic", "net_spin_moment_μB_per_formula_unit": 0.0, "largest_atomic_spin_moment_μB": 2.43}, "structure": {"origin_choice": 2, "cell": {"a": 3.252, "b": 3.919, "c": 13.668}, "sites": [["Cr", "2a", 0.25, 0.25, 0.063], ["O", "2b", 0.25, 0.75, 0.0299], ["Cl", "2b", 0.25, 0.75, 0.8114]], "relaxed_in": "BLYP", "starting_structure": "a calculated one from the Materials Project", "before_relaxation": {"space_group": "Pmmn", "origin_choice": 2, "cell": {"a": 3.19, "b": 3.867, "c": 7.952}, "sites": [["Cr", "2a", 0.25, 0.25, 0.106], ["O", "2b", 0.25, 0.75, 0.0522], ["Cl", "2b", 0.25, 0.75, 0.6814]]}}, "notes_on_the_results": {"notes": ["Relaxed CrOCl: space group Pmmn, 6 atoms in the primitive cell, 29.03 Å³ per atom, 1.97 g/cm³", "Neighbours: Cr has 4 O (2 at 2.01 and 2 at 2.06 Å) and 2 Cl at 2.36 Å [CrO₄Cl₂ octahedron, angles 82 to 104°]. O has 4 Cr (2 at 2.01 and 2 at 2.06 Å). Cl has 2 Cr at 2.36 Å (87° apart). The shortest Cr–Cr distance is 3.07 Å.", "The strongest bonds, judged by their lengths, form layers.", "DFT ends in this structure from a learned potential's guess, which lay near the starting structure.", "Formation energy: −1.709 eV per atom, from antiferromagnetic bcc Cr (space group Im-3m), O₂ molecules and Cl₂ molecules.", "Magnetism: antiferromagnetic, with no net moment. Spins are opposed in 1/4 of the Cr–Cr pairs at 3.07 Å and in half at 3.25 Å. The pairs that O bridges at over 140° are Cr–O–Cr at 3.92 Å (154°), all parallel. The moments within atomic spheres, whose radii are about 0.4 of each atom's shortest bond and so grow with it, are Cr ±2.43 and ±2.41 μB.", "This is the lowest state found from 23 collinear starts. On one structure close to the final one, rougher runs with fewer k-points give the states these energies in meV per Cr, by the share of Cr–Cr pairs that are opposed: this order (1/4 at 3.07 Å, half at 3.25 Å, none at 3.92 Å and 1/4 at 12.21 Å), −2.3; half at 3.07 Å, all at 3.25 Å, none at 3.92 Å and half at 12.21 Å, −1.9; parallel, 0; none at 3.07 Å, none at 3.25 Å, none at 3.92 Å and all at 12.21 Å, 0.0; half at 3.07 Å, all at 3.25 Å, all at 3.92 Å and half at 12.21 Å, +23. With each relaxed and with the full k-points, this state lies 2.8 meV per Cr below parallel spins. The list leaves out further states, from +2.8 up.", "By our own fit to the orders' energies, the couplings compete. So a non-collinear order, which this search leaves out, may be lower on the undistorted crystal, although this order's distortion can make up for that.", "This order shifts atoms by up to 0.01 Å, which is averaged out in the structure above.", "Band gap (BLYP): 1.04 eV, direct. That is in the zone of the magnetic cell, which is 4 times as large as the crystal's primitive cell and folds its bands."], "on_the_method": {"caveats": ["By our own fit to the orders' energies, the couplings compete. So a non-collinear order, which this search leaves out, may be lower on the undistorted crystal, although this order's distortion can make up for that.", "Its layers, chains or molecules are all but unbound in this functional, so its volume probably depends on where the relaxation stopped."]}}, "run_times": {"this_calculation": ["BLYP single point, 29 runs: from 3 s (6 atoms, 80 k-points, spin-polarised) to 13 s (24 atoms, 24 k-points, spin-polarised, light settings) on 4 vCPUs (AMD EPYC), summing to 3.0 min.", "BLYP single point, 2 runs (24 atoms, spin-polarised, light settings): 6 s (36 k-points) and 9 s (32 k-points, cell with vacuum) on 16 vCPUs (AMD EPYC).", "BLYP relaxation, 3 runs (6 atoms, spin-polarised): from 7 s (120 k-points, 2 steps) to 63 s (180 k-points, 27 steps) on 4 vCPUs (AMD EPYC), summing to 92 s.", "BLYP relaxation, 6 runs (spin-polarised): from 6 s (6 atoms, 224 k-points, cell with vacuum, 2 steps) to 24 s (24 atoms, 20 k-points, 12 steps) on 16 vCPUs, summing to 81 s.", "BLYP single point with band energies, 2 runs (24 atoms, 56 k-points, spin-polarised, cell with vacuum): 12 s (bands at 10 k-points) and 28 s (bands at 55 k-points) on 16 vCPUs.", "Together these used 54 vCPU-minutes."]}}